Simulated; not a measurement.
{"formula": "NiIr2", "space_group": "Pnma", "property": "relaxed structure and formation energy", "method": {"name": "r²SCAN", "program": "our DFT code", "known_error": "On magnetic metals in our tests, it missed measured formation enthalpies by 0.08 eV per atom and volumes by 2% on average. Its competing phases and elements may have used any of our builds. Put on one zero, their energies agreed within 0.13 meV per atom in nine of ten, but about one magnetic run in fifty ended in another state."}, "notes": ["A learned potential took the relaxation's first steps, and DFT finished it. No distortion of lower symmetry was looked for, except any that an order of spins or orbitals brings, so the crystal may be unstable against one.", "The values with spin–orbit coupling rest on a further run, with no atom moved and the spins started along c. All the others leave it out. In our tests on six compounds, our DFT code and VASP differed by 0.01 eV per atom on average in the coupling's effect on the formation energy.", "The hull is built from a list of measured and predicted phases of these elements, in the same method. Most of those were relaxed by a learned potential and then loosely by DFT, which in a few left the potential's cell as it was.", "In our tests the cohesive energies of 22 transition metals missed by 0.4 eV per atom on average, and a compound carries its elements' errors in proportion.", "The states at the Fermi level are averaged over about 0.1 eV.", "A label such as Ir1 counts that element's sites, in the structure's order.", "The formation energy is relative to ferromagnetic fcc Ni and fcc Ir.", "r²SCAN can give a metal moments that are too large, or that the real one lacks, and can choose the wrong order."], "caution": "Some of these results are doubtful; see the notes after them.", "structure": {"cell": {"a": 5.308, "b": 3.751, "c": 7.936}, "sites": [["Ni", "4c", 0.1247, 0.25, 0.0857], ["Ir", "4c", 0.1217, 0.25, 0.7491], ["Ir", "4c", 0.1336, 0.25, 0.4194]], "relaxed_in": "r²SCAN", "before_relaxation": {"source": "a calculated one from the Alexandria database", "space_group": "Pnma", "cell": {"a": 5.349, "b": 3.783, "c": 7.985}, "sites": [["Ni", "4c", 0.128, 0.25, 0.0869], ["Ir", "4c", 0.1172, 0.25, 0.7512], ["Ir", "4c", 0.1357, 0.25, 0.4196]]}}, "values": {"formation_energy_eV_per_atom": 0.057, "energy_above_hull_meV_per_atom": 71, "cohesive_energy_eV_per_atom": 6.24, "band_gap_eV": 0.0, "states_at_fermi_level_per_eV_per_atom": 1.13, "unenhanced_sommerfeld_coefficient_mJ_per_K2_per_mol_of_atoms": 2.67, "density_g_per_cm3": 18.63, "volume_Å3_per_atom": 13.17, "magnetic_order": "ferromagnetic", "kind_of_order_is_decided_in_this_method": false, "net_moment_μB_per_formula_unit": 1.14, "formation_energy_with_spin_orbit_eV_per_atom": 0.04, "band_gap_with_spin_orbit_eV": 0.0, "states_at_fermi_level_with_spin_orbit_per_eV_per_atom": 1.16, "dimensions_of_bonding": 3, "is_polar": false, "nearest_neighbours_Å": {"Ni–Ir": 2.61, "Ir–Ir": 2.62}, "neighbours": {"Ni": "10 Ir at 2.61 to 2.70 Å and 2 Ni at 2.67 Å [cuboctahedron]", "Ir1": "7 Ir (1 at 2.62, 4 at 2.65 and 2 at 2.67 Å) and 5 Ni (2 at 2.64, 2 at 2.65 and 1 at 2.67 Å) [cuboctahedron]", "Ir2": "5 Ni at 2.61 to 2.70 Å and 7 Ir at 2.62 to 2.68 Å [cuboctahedron]"}, "lowest_mixture_of_other_formulas": [{"formula": "NiIr", "space_group": "I4_1/amd", "share_of_atoms": 0.667, "formation_energy_eV_per_atom": -0.021, "structure_is_from": "Alexandria"}, {"formula": "Ir", "share_of_atoms": 0.333}], "energy_above_that_mixture_meV_per_atom": 71}, "notes_on_the_results": {"notes": ["Another state ties with parallel spins, which are shown by convention.", "Another structure of this formula, one from Alexandria in space group Immm, lies 63 meV per atom below the crystal. That structure has a formation energy of −0.007 eV per atom and 13.0 Å³ per atom, and is listed with 3 atoms in its primitive cell. On its own mesh of k-points, that structure's gap is zero in r²SCAN.", "The magnetic order is undecided, since the lowest states are too close to rank with confidence."]}, "run_times": {"relaxation_and_ground_state": ["The learned potential PET-OMat, first guess at the structure, which DFT may not use (12 atoms): 8 s on 4 vCPUs (AMD EPYC).", "Our DFT code, r²SCAN single point, 2 runs (12 atoms): 22 s (288 k-points, light settings) and 24 s (60 k-points, spin-polarised) on 4 vCPUs (Intel Xeon).", "Our DFT code, r²SCAN single point, 30 runs (spin-polarised): from 13 s (12 atoms, 288 k-points, light settings) to 1.8 min (24 atoms, 280 k-points) on 16 vCPUs (Intel Xeon), summing to 19 min.", "Our DFT code, r²SCAN relaxation, 3 runs (spin-polarised): from 21 s (12 atoms, 240 k-points, 5 steps) to 90 s (24 atoms, 120 k-points, 5 steps) on 16 vCPUs (Intel Xeon), summing to 2.6 min.", "Our DFT code, r²SCAN single point, 7 runs (12 atoms, 288 k-points, spin-polarised, light settings): 1.7 to 3.2 min each on 16 vCPUs (Intel Xeon), summing to 17 min.", "Our DFT code, r²SCAN single point with band energies (12 atoms, 560 k-points, bands at 250 k-points, spin-polarised): 29 s on 16 vCPUs (Intel Xeon).", "Our DFT code, r²SCAN single point with density of states (12 atoms, 128 k-points, 1,024-point k-mesh for the density of states, spin-polarised): 30 s on 16 vCPUs (Intel Xeon).", "Our DFT code, r²SCAN+SOC single point with density of states (12 atoms, 128 k-points, 1,024-point k-mesh for the density of states): 64 s on 16 vCPUs (Intel Xeon).", "Together these used 11 vCPU-hours."]}}